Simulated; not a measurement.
{"formula": "ZrPd7Au4", "space_group": "P-1", "property": "Mössbauer parameters", "of": {"nucleus": "197Au"}, "method": {"name": "r²SCAN", "program": "dft", "known_error": "Those of linear gold(I) were 11 to 38% too small, and those of square-planar gold(III) up to 1.9 mm/s off, most of all where the measured one is near zero."}, "notes": ["Spin–orbit coupling is left out, which can move the gradients at and beside Au. In our tests it moved some heavy elements' by next to nothing, and Bi's in Bi₂Se₃ by over half."], "caution": "Some of these results are doubtful; see the notes after them.", "structure": {"cell": {"a": 4.909, "b": 5.689, "c": 7.514, "alpha": 77.86, "beta": 71.14, "gamma": 89.6}, "sites": [["Zr", "1a", 0, 0, 0], ["Pd", "1c", 0, 0.5, 0], ["Pd", "2i", 0.1675, 0.9213, 0.3267], ["Pd", "2i", 0.3269, 0.3248, 0.6756], ["Pd", "2i", 0.4972, 0.7507, 0.0009], ["Au", "2i", 0.1666, 0.4213, 0.3318], ["Au", "2i", 0.3364, 0.8285, 0.6659]], "relaxed_in": "r²SCAN", "starting_structure": "a calculated one from the Alexandria database"}, "values": {"sites": {"Au1": {"isomer_shift_mm_per_s": null, "quadrupole_splitting_mm_per_s": -0.23, "Vzz_1e21_V_per_m2": -2.14, "asymmetry": 0.32, "Vzz_axis": "at 46° to its shortest bond (to Pd)"}, "Au2": {"isomer_shift_mm_per_s": null, "quadrupole_splitting_mm_per_s": 1.03, "Vzz_1e21_V_per_m2": 9.63, "asymmetry": 0.24, "Vzz_axis": "along its bonds to Pd and Zr"}}}, "ground_state": {"method": "r²SCAN", "program": "dft", "energy_above_hull_meV_per_atom": 22, "magnetic_order": "none"}, "notes_on_the_results": {"notes": ["The parameters are for atoms at rest. Velocities are for the γ ray of 77.3 keV. The splitting has the sign of eQVzz, for the ground level's tabulated quadrupole moment Q of +547 mb (Stone, IAEA, INDC(NDS)-0833, 2021). A site's number counts its element's sites in the structure's order.", "At Au1 the isomer shift comes out as +0.60 mm/s.", "At Au1, a coarser mesh of k-points changes the quadrupole splitting by 0.02 mm/s.", "At Au2 the isomer shift comes out as +1.43 mm/s.", "By Löwdin's projections in the DFT code, Au1's d orbitals hold 9.72 electrons, and dxy + dx²−y² − (dxz + dyz)/2 − dz² is −0.01, with z along the axis of Vzz; Au2's d orbitals hold 9.69 electrons, and dxy + dx²−y² − (dxz + dyz)/2 − dz² is +0.04, with z along the axis of Vzz. These counts move charge from anions to cations, so they compare only between sites with like neighbours, and to about 0.03 electron. A positive imbalance makes Vzz more positive, but uneven p orbitals, which aren't counted, often outweigh it.", "The isomer shift is against a source in Pt, from the density at the nucleus by a straight line that is fitted to the measured shifts of 12 sites. It misses those by nearly a fifth of their range, so the shift isn't given as a value."]}, "run_times": {"this_property": ["r²SCAN single point with electric field gradients (12 atoms, 1,056 k-points): 1.8 min on 16 vCPUs (Intel Xeon).", "r²SCAN single point with electric field gradients on a coarser k-mesh as a check (12 atoms, 480 k-points): 44 s on 16 vCPUs (Intel Xeon).", "r²SCAN single point (12 atoms, 480 k-points): 31 s on 16 vCPUs (AMD EPYC).", "Together these used 49 vCPU-minutes."]}}